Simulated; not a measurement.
{"formula": "AlNbO4", "space_group": "C2/m", "property": "phonon spectrum", "method": {"name": "harmonic phonons by finite displacements in r²SCAN", "program": "The DFT code for the forces and phonopy 4.13 for the interpolation, with our own scripts for the force constants and sums", "known_error": "In our tests of r²SCAN on insulators without moments, the highest optical frequency at Γ, without any longitudinal shift, was typically 1.3% from the measured one (91 crystals) and the entropy at 298 K 1.2% (62), with nine in ten within about 6 and 4%, but one soft polar mode was 30% too low."}, "notes": ["The force constants are from frozen waves at 6 distinct wavevectors, on a superlattice that is at least 7 Å across.", "The LO–TO splitting is from Born charges and ε∞ found by perturbation theory with r²SCAN.", "The optical frequencies at Γ are without the shift of the longitudinal modes.", "On a superlattice under 10 Å across the displacements may be off by 5% or more, since it has few of the long waves on which they rest.", "The sums over the modes are given whether or not the crystal survives to each temperature, and leave out anharmonicity and thermal expansion.", "An instability between the calculated wavevectors could be missed, as could a weak one to a uniform strain.", "The Debye temperature is that of a Debye spectrum with the same mean frequency, and can lie far from the usual one, which rests on the sound waves.", "The dispersion's lines are in the reciprocal axes of the conventional cell, and run from Γ up to the wave that doubles the primitive cell. A point with * is interpolated, which is least sure for the lowest branches, and can make a real mode imaginary. At ζ = 0 the longitudinal modes have their shift for that direction. On a superlattice under 10 Å across, a low mode with * can be off by half or more, as one was in our test of HfVGe.", "Wavevectors q are in the reciprocal axes of the conventional cell.", "The remaining notes are on the crystal's structure and ground state.", "A crystal with this formula and space group has been made, but this one began from another, predicted structure, and needn't have the same arrangement of atoms.", "In a wide-gap oxide of Ti, V, Nb, Ta, Mo or W, the gap in r²SCAN is typically 0 to 15% below the measured edge of absorption, by our tests."], "caution": "The crystal's structure or ground state is in some doubt; see the notes after the results.", "structure": {"cell": {"a": 11.828, "b": 3.769, "c": 6.611, "beta": 105.91}, "sites": [["Al", "4i", 0.0994, 0, 0.1814], ["Nb", "4i", 0.1905, 0, 0.7521], ["O", "4i", 0.0624, 0, 0.8778], ["O", "4i", 0.1291, 0, 0.4748], ["O", "4i", 0.2659, 0, 0.1721], ["O", "4i", 0.3651, 0, 0.8056]], "relaxed_in": "r²SCAN", "starting_structure": "a calculated one from the Materials Project"}, "values": {"has_imaginary_modes": false, "highest_frequency_cm-1": 1036, "optical_frequencies_at_gamma_cm-1": [134, 142, 179, 204, 208, 224, 237, 286, 288, 291, 310, 315, 334, 362, 381, 386, 386, 438, 457, 469, 502, 516, 516, 531, 537, 571, 575, 700, 721, 722, 826, 936, 945], "highest_longitudinal_frequency_at_gamma_cm-1": 1036, "frequencies_at_zone_boundary_cm-1": {"q = (1, 0, 0)": [68, 110, 123, 131, 166, 171, 208, 234, 259, 260, 278, 290, 291, 294, 299, 319, 346, 364, 385, 399, 438, 449, 467, 469, 508, 517, 535, 549, 600, 700, 701, 723, 821, 829, 950, 964], "q = (0, 0, 1/2)": [76, 82, 105, 140, 162, 182, 188, 209, 238, 250, 278, 289, 297, 297, 301, 304, 356, 362, 396, 399, 442, 444, 515, 517, 523, 530, 551, 557, 572, 613, 703, 721, 737, 842, 927, 1033], "q = (1, 0, 1/2)": [86, 102, 106, 150, 185, 185, 211, 224, 229, 259, 283, 285, 291, 305, 315, 345, 349, 362, 370, 387, 424, 443, 474, 487, 508, 517, 535, 546, 654, 673, 702, 721, 737, 879, 938, 992], "q = (1/2, 1/2, 0)": [129, 142, 147, 168, 184, 198, 240, 243, 251, 276, 279, 290, 328, 346, 347, 347, 361, 381, 400, 408, 419, 443, 462, 466, 493, 517, 569, 611, 628, 636, 673, 797, 825, 832, 942, 942], "q = (1/2, 1/2, 1/2)": [132, 148, 154, 168, 181, 192, 245, 248, 259, 263, 296, 307, 325, 328, 339, 357, 368, 372, 377, 407, 420, 430, 479, 483, 507, 523, 571, 606, 627, 631, 665, 762, 827, 859, 946, 952]}, "dispersion_cm-1": {"(ζ, 0, 0)": {"ζ = 0": [0, 0, 0, 134, 142, 179, 204, 208, 224, 242, 286, 288, 291, 310, 315, 334, 363, 381, 386, 386, 455, 457, 486, 502, 516, 516, 531, 545, 571, 679, 700, 722, 826, 829, 936, 971], "ζ = 1/2*": [49, 61, 112, 132, 151, 168, 206, 228, 230, 251, 288, 289, 291, 306, 308, 323, 349, 363, 386, 407, 448, 457, 466, 485, 512, 517, 535, 545, 586, 692, 700, 723, 823, 828, 942, 969], "ζ = 1": [68, 110, 123, 131, 166, 171, 208, 234, 259, 260, 278, 290, 291, 294, 299, 319, 346, 364, 385, 399, 438, 449, 467, 469, 508, 517, 535, 549, 600, 700, 701, 723, 821, 829, 950, 964]}, "(0, ζ, 0)": {"ζ = 0": [0, 0, 0, 134, 142, 179, 208, 222, 224, 237, 288, 291, 292, 310, 315, 334, 381, 386, 386, 398, 438, 457, 469, 502, 516, 531, 537, 571, 575, 649, 721, 722, 826, 868, 936, 945], "ζ = 1/2*": [125, 145, 155, 167, 182, 194, 241, 241, 260, 264, 283, 291, 326, 346, 348, 349, 363, 385, 397, 415, 417, 437, 459, 467, 495, 518, 567, 616, 627, 637, 672, 795, 824, 833, 941, 943], "ζ = 1": [68, 110, 123, 131, 166, 171, 208, 234, 259, 260, 278, 290, 291, 294, 299, 319, 346, 364, 385, 399, 438, 449, 467, 469, 508, 517, 535, 549, 600, 700, 701, 723, 821, 829, 950, 964]}, "(0, 0, ζ)": {"ζ = 0": [0, 0, 0, 134, 142, 179, 204, 208, 224, 239, 286, 291, 298, 310, 315, 338, 363, 381, 386, 396, 439, 457, 502, 516, 516, 523, 531, 571, 572, 633, 700, 722, 734, 826, 936, 1036], "ζ = 1/4*": [48, 50, 99, 124, 153, 182, 191, 203, 233, 245, 288, 293, 297, 300, 307, 323, 353, 362, 393, 416, 434, 449, 513, 515, 516, 526, 536, 569, 573, 624, 701, 722, 735, 834, 931, 1035], "ζ = 1/2": [76, 82, 105, 140, 162, 182, 188, 209, 238, 250, 278, 289, 297, 297, 301, 304, 356, 362, 396, 399, 442, 444, 515, 517, 523, 530, 551, 557, 572, 613, 703, 721, 737, 842, 927, 1033]}}, "density_of_states": {"bin_width_cm-1": 100, "percent_of_modes": [2, 15, 18, 20, 13, 10, 9, 4, 5, 5, 0]}, "mean_frequency_cm-1": 430, "mean_frequency_by_element_cm-1": {"Al": 393, "Nb": 280, "O": 477}, "debye_temperature_of_the_mean_frequency_K": 825, "widest_gap_cm-1": 41, "branch_groups": [{"branches": 34, "range_cm-1": [0, 885], "kinetic_energy_percent": {"O": 65, "Al": 18, "Nb": 17}}, {"branches": 2, "range_cm-1": [926, 1036], "kinetic_energy_percent": {"O": 91}}], "zero_point_energy_meV_per_atom": 80.0, "vibrational_free_energy_meV_per_atom": {"50 K": 80, "100 K": 79, "200 K": 73, "298 K": 61, "600 K": -11, "1000 K": -159}, "vibrational_entropy_J_per_K_mol_atoms": {"50 K": 0.5, "100 K": 2.7, "200 K": 9.1, "298 K": 15.2, "600 K": 29.4, "1000 K": 41.3}, "isochoric_heat_capacity_J_per_K_mol_atoms": {"50 K": 1.4, "100 K": 5.6, "200 K": 13.1, "298 K": 17.5, "600 K": 22.4, "1000 K": 24.0}, "isochoric_specific_heat_at_298_K_J_per_g_K": 0.57, "mean_on_site_force_constant_N_per_m": {"Al": 279, "Nb": 645, "O": 268}, "rms_displacement_along_one_axis_at_298_K_Å": {"Al": 0.067, "Nb": 0.057, "O": 0.079}, "rms_displacement_along_one_axis_at_0_K_Å": {"Al": 0.044, "Nb": 0.031, "O": 0.055}, "rms_displacement_by_axis_at_298_K_Å": {"Al": {"a": 0.062, "b": 0.072, "c": 0.065}, "Nb": {"a": 0.058, "b": 0.054, "c": 0.058}, "O": {"a": 0.078, "b": 0.078, "c": 0.08}}}, "measured": ["Measured: heat capacity 98.88 J/(mol K) (polycrystal, 273 K, DSC)."], "ground_state": {"method": "r²SCAN", "program": "dft", "energy_above_hull_meV_per_atom": 51, "magnetic_order": "none"}, "notes_on_the_results": {"notes": ["The zone's boundary is listed only where a wave doubles the cell. The softest mode there has 66% of its kinetic energy on Nb and 25% on O, and moves the atoms mostly along b. Nb moves furthest.", "The remaining notes are on the crystal's structure and ground state.", "The crystal lies 51 meV per atom above another structure of this formula, one from the Materials Project in space group C2/m too but with its atoms arranged differently."]}, "run_times": {"this_property": ["r²SCAN single point, 97 runs: from 10 s (12 atoms, 72 k-points) to 35 s (24 atoms, 36 k-points) on 4 vCPUs (AMD EPYC), summing to 42 min.", "r²SCAN DFPT permittivity and Born charges with their ground state (12 atoms, 72 k-points, further k-points of its own for the field's response): 9 s on 16 vCPUs (AMD EPYC).", "phonopy, phonon spectrum and thermal properties from given force constants (12 atoms): 15 s on 4 vCPUs (Intel Xeon).", "phonopy, phonon density of states from given force constants (12 atoms): 8 s on 4 vCPUs (Intel Xeon).", "phonopy, phonon dispersion from given force constants (12 atoms): 2 s on 4 vCPUs (Intel Xeon).", "Together these used 2.8 vCPU-hours."]}}